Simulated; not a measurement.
{"formula": "YCoZn", "space_group": "Pnma", "property": "orbital make-up of the electronic states", "method": {"name": "r²SCAN, with Löwdin's projections of the states", "program": "our DFT code", "known_error": "In our tests on 61 crystals, our DFT code and VASP agreed within 0.05 eV on a centre and 1 point on a share nine times in ten, but another choice of orbitals often changes a share by 10 to 60% of itself, and typically moves a centre by 0.1 eV, or by 0.3 for an early metal's d and 0.7 for a metal's p."}, "notes": ["Our DFT code projects the states on free atoms' orbitals, made orthogonal by Löwdin's method, and our own script averages over energy, so counts and shares are approximate.", "A shell's centre is the mean energy of the middle 80% of its filled states, over all its element's atoms, and its marks are the means around their 10% and 90% points. Its count includes its share of the bonds, so a formally empty shell has one too.", "In our tests against measurement (in arXiv:1505.05245 and arXiv:2007.11150), r²SCAN put the d states of Zn and Cd 1.6 to 3.2 eV too high.", "Energies are from the Fermi level, and states are counted down to −12 eV, or −17 for Y 4d and Zn 3d. A shell may have gaps between its marks, so its centre is a mean and needn't be a level. Weight in a distant band can pull a mark far out, and the centre too.", "Densities of states are of both spins, and are converged to about 5%, except beside narrow peaks and in dips. Those at the Fermi level are averaged over about 0.1 eV, so beside a steep edge they take in its tail.", "The rest of the states lies in shells that aren't named, such as most elements' outer s, or in no orbital, as between the atoms. Most metals' empty p shells aren't projected on, so their neighbours' counts and shares take in part of that weight.", "The d shell of Y is wide enough to take in part of the neighbours' states, so its weight in the filled states and at the Fermi level can be too high.", "The remaining notes are on the crystal's structure and ground state.", "r²SCAN puts the magnetic metals Cr, Fe and Co too low in energy beside many of their compounds, so one that has been made can seem unstable, most of all where that element is among its competing phases.", "r²SCAN can give a metal moments that are too large, or that the real one lacks, and can choose the wrong order."], "values": {"filled_shells": {"Y 4d": {"electrons_per_atom": 2.4, "centre_eV": -2.0, "lower_mark_eV": -4.8, "upper_mark_eV": -0.4}, "Co 3d": {"electrons_per_atom": 7.9, "centre_eV": -1.9, "lower_mark_eV": -3.0, "upper_mark_eV": -0.9}, "Zn 3d": {"electrons_per_atom": 9.9, "centre_eV": -7.22, "lower_mark_eV": -7.4, "upper_mark_eV": -7.0}}, "states_at_the_fermi_level_per_eV_per_atom": 0.67, "mean_states_per_eV_per_atom_in_ranges_from_the_fermi_level": {"−1.5 to 0 eV": 1.08, "−0.3 to 0 eV": 0.61, "0 to 0.3 eV": 0.53, "0 to 1.5 eV": 0.73}, "shares_at_the_fermi_level_percent": {"Y 4d": 37, "Co 3d": 33, "Zn 3d": 1, "the rest": 29}, "states_at_the_fermi_level_per_eV_per_atom_of_its_element": {"Y 4d": 0.74, "Co 3d": 0.67, "Zn 3d": 0.012}}, "structure": {"cell": {"a": 6.895, "b": 3.838, "c": 8.162}, "sites": [["Y", "4c", 0.0386, 0.25, 0.1819], ["Co", "4c", 0.2633, 0.25, 0.8801], ["Zn", "4c", 0.1354, 0.25, 0.5596]], "relaxed_in": "r²SCAN", "starting_structure": "a guess, made by putting other elements into another crystal's structure, and relaxing or resizing it with learned potentials"}, "ground_state": {"method": "r²SCAN", "program": "our DFT code", "energy_above_hull_meV_per_atom": 128, "magnetic_order": "antiferromagnetic"}, "notes_on_the_results": {"notes": ["Within 1.5 eV of the Fermi level the density of states, per eV and atom and averaged over about 0.1 eV, is highest (2.10) at −1.10 eV. It stays above half of that from −1.53 to −0.93 eV, which reaches beyond those 1.5 eV. Within 1.5 eV of the Fermi level it is lowest (0.46) at +0.25 eV."]}, "run_times": {"this_property": ["Our DFT code, r²SCAN single point with density of states (12 atoms, 225 k-points, 1,360-point k-mesh for the density of states, spin-polarised): 2.2 min on 16 vCPUs (AMD EPYC)."]}}